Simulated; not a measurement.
{"formula": "Sc4Mg2Zr", "space_group": "Cmmm", "property": "electric field gradients and quadrupole couplings", "method": {"name": "r²SCAN", "program": "dft", "known_error": "In our tests on 74 crystals, none a known magnet or with a U, 83 quadrupole couplings lay typically 10% from the measured ones, but small ones can be far off, and in four salts with nearly degenerate d orbitals Fe's Mössbauer splittings were mostly 1.6 to 3 times too large."}, "notes": ["The gradients are for atoms at rest. Vzz is the tensor's principal value of largest size. A coupling is the size of eQVzz/h, for the isotope's tabulated quadrupole moment Q (Stone, IAEA, INDC(NDS)-0833, 2021). A site's number counts its element's sites in the structure's order.", "The gradients are those of the magnetic state, whose order, uneven filling of the orbitals or slight distortion can give a site a gradient or an asymmetry that the structure's symmetry forbids. Where it makes a site's atoms differ, the largest is given. An NQR line leaves out the hyperfine field of that order, which would split it."], "caution": "Some of these results are doubtful; see the notes after them.", "structure": {"cell": {"a": 3.248, "b": 32.882, "c": 3.215}, "sites": [["Sc", "4i", 0, 0.0688, 0], ["Sc", "4j", 0, 0.3598, 0.5], ["Mg", "4i", 0, 0.2098, 0], ["Zr", "2c", 0.5, 0, 0.5]], "relaxed_in": "r²SCAN", "starting_structure": "a calculated one from the Alexandria database"}, "values": {"sites": {"Sc1": {"Vzz_1e21_V_per_m2": 0.5, "asymmetry": 0.54, "Vzz_axis": "along c (towards a neighbouring Sc)", "isotope": "45Sc", "quadrupole_coupling_size_MHz": 2.66, "highest_NQR_line_MHz": 0.552}, "Sc2": {"Vzz_1e21_V_per_m2": 0.91, "asymmetry": 0.34, "Vzz_axis": "along b", "isotope": "45Sc", "quadrupole_coupling_size_MHz": 4.85, "highest_NQR_line_MHz": 1.03}, "Mg": {"Vzz_1e21_V_per_m2": 0.6, "asymmetry": 1.0, "isotope": "25Mg", "quadrupole_coupling_size_MHz": 2.91, "highest_NQR_line_MHz": 0.77}, "Zr": {"Vzz_1e21_V_per_m2": 1.96, "asymmetry": 0.82, "isotope": "91Zr", "quadrupole_coupling_size_MHz": 8.33, "highest_NQR_line_MHz": 2.27}}}, "ground_state": {"method": "r²SCAN", "program": "dft", "energy_above_hull_meV_per_atom": 103, "magnetic_order": "antiferromagnetic"}, "notes_on_the_results": {"notes": ["At Mg and Zr, a coarser mesh of k-points may change the gradient by up to a quarter, or by 0.04 × 10²¹ V/m² where it is small.", "Where the asymmetry is near 1, Vzz's sign and axis say little.", "The remaining notes are on the crystal's structure and ground state.", "DFT often gives a metal weak moments that the real one lacks, so this one's may not be real.", "Against the structure on which the magnetic orders were first compared, the lowest one's relaxation strains the crystal by up to 3.4%."]}, "run_times": {"this_property": ["r²SCAN single point with electric field gradients, 2 runs (7 atoms, spin-polarised): 2.2 min (1,040 k-points) and 2.9 min (2,400 k-points) on 16 vCPUs."]}}